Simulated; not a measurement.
{"formula": "Cu5Zn2Si", "space_group": "I4/mmm", "property": "relaxed structure and formation energy", "method": {"name": "r²SCAN", "program": "dft", "known_error": "On alloys and other crystals with few anions or none in our tests, it missed measured formation enthalpies by 0.05 eV per atom and volumes by 1.5% on average. Its competing phases and elements may have used any of our builds. Put on one zero, their energies agreed within 0.13 meV per atom in nine of ten, but about one magnetic run in fifty ended in another state."}, "notes": ["A learned potential took the relaxation's first steps, and DFT finished it. No distortion of lower symmetry was looked for, except any that an order of spins or orbitals brings, so the crystal may be unstable against one.", "The hull is built from a list of measured and predicted phases of these elements, in the same method. Most of those were relaxed by a learned potential and then loosely by DFT, which in a few left the potential's cell as it was.", "In our tests the cohesive energies of 22 transition metals missed by 0.4 eV per atom on average, and a compound carries its elements' errors in proportion.", "The states at the Fermi level are averaged over about 0.1 eV.", "A label such as Cu1 counts that element's sites, in the structure's order.", "The formation energy is relative to fcc Cu, hcp Zn and diamond Si.", "Our list of phases has no other structure of this formula, so none was compared."], "values": {"formation_energy_eV_per_atom": -0.072, "energy_above_hull_meV_per_atom": 27, "cohesive_energy_eV_per_atom": 3.46, "band_gap_eV": 0.0, "states_at_fermi_level_per_eV_per_atom": 0.25, "unenhanced_sommerfeld_coefficient_mJ_per_K2_per_mol_of_atoms": 0.59, "density_g_per_cm3": 8.22, "volume_Å3_per_atom": 12.03, "magnetic_order": "none", "dimensions_of_bonding": 3, "is_polar": false, "nearest_neighbours_Å": {"Cu–Cu": 2.5, "Cu–Si": 2.5, "Cu–Zn": 2.56}, "neighbours": {"Cu1": "8 Cu at 2.50 Å and 4 Si at 2.65 Å [cuboctahedron]", "Cu2": "6 Cu (2 at 2.50 and 4 at 2.65 Å), 2 Si at 2.50 Å and 4 Zn (2 at 2.56 and 2 at 2.61 Å) [cuboctahedron]", "Zn": "8 Cu (4 at 2.56 and 4 at 2.61 Å) and 4 Zn at 2.65 Å [cuboctahedron]", "Si": "12 Cu (8 at 2.50 and 4 at 2.65 Å) [cuboctahedron]"}, "shortest_distances_of_other_pairs_Å": {"Zn–Si": 3.47, "Si–Si": 3.74}, "lowest_mixture_of_other_formulas": [{"formula": "Cu4Si", "space_group": "P2_13", "share_of_atoms": 0.586, "formation_energy_eV_per_atom": -0.081, "structure_is_from": "our own calculations"}, {"formula": "Cu5Zn8", "space_group": "I-43m", "share_of_atoms": 0.406, "formation_energy_eV_per_atom": -0.126, "structure_is_from": "the Materials Project"}, {"formula": "Si", "share_of_atoms": 0.008}], "energy_above_that_mixture_meV_per_atom": 27}, "structure": {"cell": {"a": 3.744, "c": 13.73}, "sites": [["Cu", "2a", 0, 0, 0], ["Cu", "8g", 0, 0.5, 0.1205], ["Zn", "4e", 0, 0, 0.2472], ["Si", "2b", 0, 0, 0.5]], "relaxed_in": "r²SCAN", "before_relaxation": {"source": "a calculated one from the Alexandria database", "space_group": "I4/mmm", "cell": {"a": 3.748, "c": 14.255}, "sites": [["Cu", "2a", 0, 0, 0], ["Cu", "8g", 0, 0.5, 0.1202], ["Zn", "4e", 0, 0, 0.2474], ["Si", "2b", 0, 0, 0.5]]}}, "notes_on_the_results": {"notes": ["The relaxed crystal is itself among the listed phases, one from Alexandria.", "No lower state came from starting with parallel spins."]}, "run_times": {"relaxation_and_ground_state": ["The learned potential PET-MAD, first guess at the structure, which DFT may not use (8 atoms): 10 s on 4 vCPUs (AMD EPYC).", "r²SCAN single point, 2 runs (8 atoms): 4 s (100 k-points, spin-polarised) and 7 s (400 k-points, light settings) on 4 vCPUs.", "r²SCAN single point, 2 runs (8 atoms, 400 k-points, spin-polarised, light settings): 3 s each on one H100 GPU.", "r²SCAN single point (8 atoms, 1,125 k-points): 4 s on 16 vCPUs (AMD EPYC).", "r²SCAN relaxation, 2 runs (8 atoms): 19 s (400 k-points, 11 steps) and 41 s (1,125 k-points, 10 steps) on 4 vCPUs (Intel Xeon 6975P-C).", "r²SCAN single point with band energies (8 atoms, 512 k-points, bands at 223 k-points): 11 s on 4 vCPUs (AMD EPYC 9R45).", "Together these used 7.2 vCPU-minutes and 6 s of an H100."]}}